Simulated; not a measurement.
{"formula": "SrAg8In3", "space_group": "R3m", "property": "orbital make-up of the electronic states", "method": {"name": "r²SCAN, with Löwdin's projections of the states", "program": "our DFT code", "known_error": "In our tests on 61 crystals, our DFT code and VASP agreed within 0.05 eV on a centre and 1 point on a share nine times in ten, but another choice of orbitals often changes a share by 10 to 60% of itself, and typically moves a centre by 0.1 eV, or by 0.3 for an early metal's d and 0.7 for a metal's p."}, "notes": ["Our DFT code projects the states on free atoms' orbitals, made orthogonal by Löwdin's method, and our own script averages over energy, so counts and shares are approximate.", "A shell's centre is the mean energy of the middle 80% of its filled states, over all its element's atoms, and its marks are the means around their 10% and 90% points. Its count includes its share of the bonds, so a formally empty shell has one too.", "Energies are from the Fermi level, and states are counted down to −12 eV, or −17 for In 5s and In 5p. A shell may have gaps between its marks, so its centre is a mean and needn't be a level. Weight in a distant band can pull a mark far out, and the centre too.", "Densities of states are of both spins, and are converged to about 5%, except beside narrow peaks and in dips. Those at the Fermi level are averaged over about 0.1 eV, so beside a steep edge they take in its tail.", "The rest of the states lies in shells that aren't named, such as most elements' outer s, or in no orbital, as between the atoms. Most metals' empty p shells aren't projected on, so their neighbours' counts and shares take in part of that weight.", "The empty d shell of Sr is projected on for the shares, and not for the counts.", "The d shell of Sr is wide enough to take in part of the neighbours' states, so its weight at the Fermi level can be too high.", "These states are calculated without spin–orbit coupling, which would split In 5p."], "structure": {"cell": {"a": 5.565, "c": 27.958}, "sites": [["Sr", "3a", 0, 0, 0], ["Ag", "3a", 0, 0, 0.1872], ["Ag", "3a", 0, 0, 0.6873], ["Ag", "9b", 0.1657, 0.8343, 0.7721], ["Ag", "9b", 0.1676, 0.8324, 0.2684], ["In", "3a", 0, 0, 0.385], ["In", "3a", 0, 0, 0.501], ["In", "3a", 0, 0, 0.8719]], "relaxed_in": "r²SCAN", "starting_structure": "a calculated one from the Alexandria database"}, "values": {"filled_shells": {"Ag 4d": {"electrons_per_atom": 9.8, "centre_eV": -4.86, "lower_mark_eV": -6.1, "upper_mark_eV": -3.7}, "In 5s": {"electrons_per_atom": 1.5, "centre_eV": -4.97, "lower_mark_eV": -7.7, "upper_mark_eV": -1.5}, "In 5p": {"electrons_per_atom": 2.3, "centre_eV": -2.75, "lower_mark_eV": -6.2, "upper_mark_eV": -0.3}}, "states_at_the_fermi_level_per_eV_per_atom": 0.48, "mean_states_per_eV_per_atom_in_ranges_from_the_fermi_level": {"−1.5 to 0 eV": 0.34, "−0.3 to 0 eV": 0.44, "0 to 0.3 eV": 0.39, "0 to 1.5 eV": 0.27}, "shares_at_the_fermi_level_percent": {"In 5p": 49, "Sr 4d": 11, "Ag 4d": 9, "In 5s": 5, "the rest": 26}, "states_at_the_fermi_level_per_eV_per_atom_of_its_element": {"Sr 4d": 0.65, "Ag 4d": 0.064, "In 5s": 0.1, "In 5p": 0.93}}, "ground_state": {"method": "r²SCAN", "program": "our DFT code", "energy_above_hull_meV_per_atom": 90, "magnetic_order": "none"}, "notes_on_the_results": {"notes": ["Within 1.5 eV of the Fermi level the density of states, per eV and atom and averaged over about 0.1 eV, is highest (0.53) at +0.05 eV. It stays above half of that from −1.28 to +0.23 eV. Within 1.5 eV of the Fermi level it is lowest (0.11) at +0.85 eV."]}, "run_times": {"this_property": ["Our DFT code, r²SCAN single point with density of states, 2 runs (12 atoms, 8×8×8 k-mesh, 14×14×14 k-mesh for the density of states): 3.0 to 3.5 min each on 16 vCPUs (Intel Xeon).", "Of these, the runs added for the analysis of the shells (methods run: r²SCAN) used 57 vCPU-minutes.", "Of these, the runs added for the analysis of the Fermi level (methods run: r²SCAN) used 48 vCPU-minutes.", "A calculation may also rest on runs that weren't added for it."]}}